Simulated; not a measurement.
{"formula": "Nb3C2As", "space_group": "P6_3/mmc", "property": "orbital make-up of the electronic states", "method": {"name": "r²SCAN, with Löwdin's projections of the states", "program": "our DFT code", "known_error": "In our tests on 61 crystals, our DFT code and VASP agreed within 0.05 eV on a centre and 1 point on a share nine times in ten, but another choice of orbitals often changes a share by 10 to 60% of itself, and typically moves a centre by 0.1 eV, or by 0.3 for an early metal's d and 0.7 for a metal's p."}, "notes": ["Our DFT code projects the states on free atoms' orbitals, made orthogonal by Löwdin's method, and our own script averages over energy, so counts and shares are approximate.", "A shell's centre is the mean energy of the middle 80% of its filled states, over all its element's atoms, and its marks are the means around their 10% and 90% points. Its count includes its share of the bonds, so a formally empty shell has one too.", "Energies are from the Fermi level, and states are counted down to −17 eV. A shell may have gaps between its marks, so its centre is a mean and needn't be a level. Weight in a distant band can pull a mark far out, and the centre too.", "Densities of states are of both spins, and are converged to about 5%, except beside narrow peaks and in dips. Those at the Fermi level are averaged over about 0.1 eV, so beside a steep edge they take in its tail.", "The rest of the states lies in shells that aren't named, such as most elements' outer s, or in no orbital, as between the atoms. Most metals' empty p shells aren't projected on, so their neighbours' counts and shares take in part of that weight."], "values": {"filled_shells": {"Nb 4d": {"electrons_per_atom": 4.1, "centre_eV": null, "lower_mark_eV": null, "upper_mark_eV": -0.8}, "C 2p": {"electrons_per_atom": 3.2, "centre_eV": -4.78, "lower_mark_eV": -6.4, "upper_mark_eV": -2.9}, "As 4s": {"electrons_per_atom": 1.5, "centre_eV": -12.0, "lower_mark_eV": -13.3, "upper_mark_eV": -8.2}, "As 4p": {"electrons_per_atom": 3.5, "centre_eV": -4.15, "lower_mark_eV": -6.4, "upper_mark_eV": -1.4}}, "states_at_the_fermi_level_per_eV_per_atom": 0.63, "mean_states_per_eV_per_atom_in_ranges_from_the_fermi_level": {"−1.5 to 0 eV": 0.33, "−0.3 to 0 eV": 0.48, "0 to 0.3 eV": 0.57, "0 to 1.5 eV": 0.55}, "shares_at_the_fermi_level_percent": {"Nb 4d": 75, "C 2p": 15, "As 4p": 6, "As 4s": 1, "the rest": 3}, "states_at_the_fermi_level_per_eV_per_atom_of_its_element": {"Nb 4d": 0.94, "C 2p": 0.28, "As 4s": 0.03, "As 4p": 0.21}}, "structure": {"cell": {"a": 3.257, "c": 17.36}, "sites": [["Nb", "2a", 0, 0, 0], ["Nb", "4f", "1/3", "2/3", 0.1397], ["C", "4f", "1/3", "2/3", 0.5748], ["As", "2b", 0, 0, 0.25]], "relaxed_in": "r²SCAN", "starting_structure": "a calculated one from the Open Quantum Materials Database"}, "ground_state": {"method": "r²SCAN", "program": "our DFT code", "energy_above_hull_meV_per_atom": 62, "magnetic_order": "none"}, "notes_on_the_results": {"notes": ["Part of Nb 4d lies far down, among the s bands, which pull its lower mark down to −9.5 eV, and can pull its centre too, which comes out at −4.05 eV, so neither is given as a value.", "Within 1.5 eV of the Fermi level the density of states, per eV and atom and averaged over about 0.1 eV, is highest (0.76) at the upper end of that range. Within 1.5 eV of the Fermi level it is lowest (0.17) at −1.00 eV."]}, "run_times": {"this_property": ["Our DFT code, r²SCAN single point with density of states (12 atoms, 507 k-points, 2,116-point k-mesh for the density of states): 23 s on 16 vCPUs (Intel Xeon)."]}}